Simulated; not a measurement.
{"formula": "SrGe2", "space_group": "P-3m1", "property": "electric field gradients and quadrupole couplings", "method": {"name": "r²SCAN", "program": "dft", "known_error": "In our tests on 74 crystals, 83 quadrupole couplings of various elements lay typically 10% from the measured ones, and within 25% four times in five, though small ones can be far off."}, "notes": ["The gradients are for atoms at rest. Vzz is the tensor's principal value of largest size. A coupling is the size of eQVzz/h, for the isotope's tabulated quadrupole moment Q (Stone, IAEA, INDC(NDS)-0833, 2021).", "The remaining notes are on the crystal's structure and ground state.", "The measured crystal that matches it was made under high pressure, and may be only metastable at normal pressure."], "caution": "Some of these results are doubtful; see the notes after them.", "structure": {"cell": {"a": 4.124, "c": 5.166}, "sites": [["Sr", "1a", 0, 0, 0], ["Ge", "2d", "1/3", "2/3", 0.4046]], "relaxed_in": "r²SCAN", "starting_structure": "a measured one from the Crystallography Open Database"}, "values": {"sites": {"Sr": {"Vzz_1e21_V_per_m2": 1.94, "asymmetry": 0.0, "isotope": "87Sr", "quadrupole_coupling_size_MHz": 14.3, "highest_NQR_line_MHz": 2.39}, "Ge": {"Vzz_1e21_V_per_m2": -6.81, "asymmetry": 0.0, "Vzz_axis": "along c", "isotope": "73Ge", "quadrupole_coupling_size_MHz": 32.3, "highest_NQR_line_MHz": 5.38}}}, "ground_state": {"method": "r²SCAN", "program": "dft", "energy_above_hull_meV_per_atom": 0, "magnetic_order": "none"}, "notes_on_the_results": {"notes": ["By Löwdin's projections, Ge's p orbital along the axis of Vzz holds 1.06 electrons, and the two across it 0.87 each on average. These counts move charge from anions to cations, so they compare only between sites with like neighbours, and to about 0.03 electron. So small an imbalance says little about the gradient.", "At Sr, a coarser mesh of k-points may change the gradient by up to a quarter, or by 0.04 × 10²¹ V/m² where it is small."]}, "run_times": {"this_property": ["r²SCAN single point with electric field gradients (3 atoms, 13,122 k-points): 18 s on 16 vCPUs (Intel Xeon).", "r²SCAN single point with electric field gradients (3 atoms, 6,174 k-points): 13 s on 4 vCPUs (AMD EPYC).", "r²SCAN single point (3 atoms, 3,328 k-points): 10 s on 4 vCPUs (AMD EPYC).", "Together these used 6.3 vCPU-minutes."]}}